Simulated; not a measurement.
{"formula": "BaSr3Ti4O12", "space_group": "I4mm", "property": "vacancy", "of": {"defect": "Ti vacancy", "charge": 0}, "method": {"name": "r²SCAN supercell, relaxed in a fixed cell", "program": "dft", "known_error": "In 25 pure metals the vacancy's energy was 0.3 eV from the measured one on average and up to 1.1 eV off, and five vacancies other than O's in compounds with a gap were 0.2 to 1.1 eV too low; no alloy or metallic compound was checked, and of magnetic compounds only two oxides, whose O vacancies were 0.3 and 0.9 eV too high."}, "notes": ["Those differ slightly, which adds to the error of any difference between the runs, and can by itself fail a check.", "It is in a supercell of 80 atoms that repeats every 11.1 Å.", "In the compound the chemical potential of Ti is at most its element's, and wherever it is lower, the vacancy costs less by as much.", "Only the neutral defect was calculated, though in a crystal with a gap a charged one may cost less.", "The remaining notes are on the crystal's structure and ground state.", "The gap in r²SCAN is typically 20 to 30% too narrow, by our tests."], "caution": "Some of these results are doubtful; see the notes after them.", "structure": {"cell": {"a": 7.844, "c": 7.927}, "sites": [["Ba", "2a", 0, 0, 0.0004], ["Sr", "2a", 0, 0, 0.4955], ["Sr", "4b", 0, 0.5, 0.4962], ["Ti", "8c", 0.2497, 0.2497, 0.744], ["O", "8c", 0.2472, 0.2472, 0.5089], ["O", "8d", 0.2512, 0, 0.2589], ["O", "8d", 0.2527, 0, 0.7565]], "relaxed_in": "r²SCAN", "starting_structure": "an ordered model of a disordered alloy, made by putting other elements into a structure from the Materials Project or the Crystallography Open Database and relaxing it with the learned potential PET-OMat"}, "values": {"formation_energy_with_its_atom_put_in_its_element_eV": 13.97, "element_as": "ω-Ti (space group P6/mmm, lower in r²SCAN than its usual form)", "change_of_net_moment_muB": 0.0}, "ground_state": {"method": "r²SCAN", "program": "dft", "energy_above_hull_meV_per_atom": 5, "magnetic_order": "none"}, "notes_on_the_results": {"notes": ["With no atom moved, it would take 18.26 eV in a run without spin, and perhaps far less with spin.", "Relaxing moves the nearest atoms: 6 O by between 0.92 Å inwards and 0.21 Å outwards. That counts only the distance from the site, and the whole move is up to 1.73 Å. The distances that shorten by 0.4 Å or more, to under 3.6 Å, are 2 O–O from 2.80 to 1.45 Å, 1 O–Sr from 4.92 to 3.16 Å, 1 O–Ti from 4.47 to 3.33 Å, 1 O–Ti from 4.43 to 3.58 Å, 1 O–O from 3.96 to 2.98 Å, 1 O–O from 3.97 to 3.35 Å and 2 more, which may include new bonds.", "The crystal's gap in r²SCAN is 2.26 eV, and the vacancy leaves 2.0 electrons in it, about 0.4 eV above the valence band.", "A learned potential (PET-OMat) gave DFT its first guess. It also pushed the atoms around this vacancy to look for other minima, and found seven low ones, of which DFT took the five lowest. One of those led DFT to the form that counts. Such a search can miss a still lower one. Six further starting structures for DFT had a new bond or two between the vacancy's anions. Those gave no clearly lower form. Also relaxed: the same site from another pushed guess, 0.13 eV higher (its largest move is O's 0.92 Å and its shortest new contact is O–O at 1.23 Å); the same site from another pushed guess, 0.15 eV higher (its largest move is O's 1.02 Å and its shortest new contact is O–O at 1.24 Å); the same site from another pushed guess, 0.32 eV higher (its largest move is O's 0.83 Å and its shortest new contact is O–O at 1.23 Å); the same site from a starting structure with bonded anions, 1.33 eV higher; the same site from the undistorted crystal, 1.55 eV higher; the same site from a starting structure with bonded anions, 1.69 eV higher."]}, "run_times": {"this_property": ["The learned potential PET-OMat, relaxations of a supercell with a vacancy (79 atoms, 1 defect position): 1.9 min on 16 vCPUs (AMD EPYC).", "r²SCAN relaxation in a fixed cell, 21 runs (2×2×2 k-mesh): from 37 s (79 atoms, 7 steps) to 3.3 min (79 atoms, spin-polarised, 15 steps) on 16 vCPUs (AMD EPYC), summing to 31 min.", "r²SCAN single point, 31 runs: from 24 s (79 atoms, 2×2×2 k-mesh) to 2.8 min (79 atoms, 2×2×2 k-mesh, spin-polarised) on 16 vCPUs (AMD EPYC), summing to 30 min.", "r²SCAN single point, 2 runs (20 atoms): 15 s (32 k-points) and 15 s (4×4×4 k-mesh) on 4 vCPUs (AMD EPYC).", "r²SCAN single point, 8 runs (79 atoms, 2×2×2 k-mesh, spin-polarised): 2.2 to 5.3 min each on 16 vCPUs (AMD EPYC), summing to 28 min.", "r²SCAN single point, 3 runs (79 atoms, 2×2×2 k-mesh, spin-polarised): 3.1 to 12 min each on 32 vCPUs (AMD EPYC), summing to 19 min.", "Together these used 35 vCPU-hours.", "Its runs, timed or not, include those on the perfect crystal, but not any shared ones behind its element's energy."]}}